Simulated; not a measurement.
{"formula": "Ti6RhPd5", "space_group": "Immm", "property": "electric field gradients and quadrupole couplings", "method": {"name": "r²SCAN", "program": "our DFT code", "known_error": "In our tests on 74 crystals, none a known magnet or with a U, 83 quadrupole couplings lay typically 10% from the measured ones, but small ones can be far off, and in four salts with nearly degenerate d orbitals Fe's Mössbauer splittings were mostly 1.6 to 3 times too large."}, "notes": ["The gradients are for atoms at rest. Vzz is the tensor's principal value of largest size. A coupling is the size of eQVzz/h, for the isotope's tabulated quadrupole moment Q (Stone, IAEA, INDC(NDS)-0833, 2021). A site's number counts its element's sites in the structure's order.", "The gradients are those of the magnetic state, whose order, uneven filling of the orbitals or slight distortion can give a site a gradient or an asymmetry that the structure's symmetry forbids. Where it makes a site's atoms differ, the largest is given. An NQR line leaves out the hyperfine field of that order, which would split it.", "The remaining notes are on the crystal's structure and ground state.", "r²SCAN can give a metal moments that are too large, or that the real one lacks, and can choose the wrong order."], "caution": "Some of these results are doubtful; see the notes after them.", "structure": {"cell": {"a": 4.033, "b": 7.562, "c": 12.057}, "sites": [["Ti", "4g", 0, 0.2418, 0], ["Ti", "8l", 0, 0.2541, 0.3348], ["Rh", "2b", 0, 0.5, 0.5], ["Pd", "2c", 0.5, 0.5, 0], ["Pd", "4i", 0, 0, 0.1697], ["Pd", "4j", 0.5, 0, 0.3353]], "relaxed_in": "r²SCAN", "starting_structure": "a calculated one from the Alexandria database"}, "values": {"sites": {"Ti1": {"Vzz_1e21_V_per_m2": 0.38, "asymmetry": 0.83, "Vzz_axis": "along b", "isotope": "49Ti", "quadrupole_coupling_size_MHz": 2.24, "highest_NQR_line_MHz": 0.445}, "Ti2": {"Vzz_1e21_V_per_m2": 0.36, "asymmetry": 0.86, "Vzz_axis": "at 76° to its shortest bond (to Rh)", "isotope": "49Ti", "quadrupole_coupling_size_MHz": 2.14, "highest_NQR_line_MHz": 0.422}, "Rh": {"Vzz_1e21_V_per_m2": -0.36, "asymmetry": 0.93}, "Pd1": {"Vzz_1e21_V_per_m2": 2.36, "asymmetry": 0.44, "isotope": "105Pd", "quadrupole_coupling_size_MHz": 37.6, "highest_NQR_line_MHz": 10.9}, "Pd2": {"Vzz_1e21_V_per_m2": 1.6, "asymmetry": 0.07, "isotope": "105Pd", "quadrupole_coupling_size_MHz": 25.6, "highest_NQR_line_MHz": 7.66}, "Pd3": {"Vzz_1e21_V_per_m2": 0.95, "asymmetry": 0.4, "isotope": "105Pd", "quadrupole_coupling_size_MHz": 15.1, "highest_NQR_line_MHz": 4.41}}}, "ground_state": {"method": "r²SCAN", "program": "our DFT code", "energy_above_hull_meV_per_atom": 27, "magnetic_order": "antiferromagnetic"}, "notes_on_the_results": {"notes": ["The gradient at Pd1, Pd2 and Pd3 is what is left of large parts that cancel. In our repeats of gradients over 0.3 × 10²¹ V/m² that passed our other checks, our DFT code's and VASP's sizes differed by over a quarter at 3 of 36 sites of Pd and 12 of 55 of Pt.", "At Rh, Pd1, Pd2 and Pd3, a coarser mesh of k-points may change the gradient by up to a quarter, or by 0.04 × 10²¹ V/m² where it is small.", "Where the asymmetry is near 1, Vzz's sign and axis say little."]}, "run_times": {"this_property": ["Our DFT code, r²SCAN single point with electric field gradients, 2 runs (24 atoms, spin-polarised): 60 s (240 k-points) and 2.0 min (528 k-points) on 16 vCPUs (AMD EPYC)."]}}